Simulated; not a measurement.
{"property": "core-level binding energies and their shifts (XPS)", "surface": "hydroxylated monoclinic HfO₂(-111), with 2.3 terminal OH and 2.3 bridging OH per nm²", "species": "What this step leaves on the surface.", "step": "First ligand exchange, on hydroxylated monoclinic HfO₂(-111), with 2.3 terminal OH and 2.3 bridging OH per nm²: Ti(OiPr)₄ binds at O–H and loses OiPr as iPrOH", "equation": "O–H* + Ti(OiPr)₄ → O–Ti(OiPr)₃* + iPrOH", "notation": "A star marks what is bound to the surface. OiPr is isopropoxo.", "molecules": ["Ti(OiPr)₄, tetraisopropoxotitanium (TTIP)", "iPrOH, isopropanol"], "structure_from": "r²SCAN+rVV10 in our DFT code relaxed it, after a search with a learned potential. In that functional the step's energy is -3.05 eV, where a negative one is downhill. That doesn't show that the step occurs, and the product may have lower forms.", "series": ["Core levels after a step on several surfaces: Ti(OiPr)₄ binds at X–H and loses OiPr as iPrOH, changing the surface", "Core levels after a step on hydroxylated monoclinic HfO₂(-111), with 2.3 terminal OH and 2.3 bridging OH per nm²: M(OiPr)₄ binds at O–H and loses OiPr as iPrOH, changing the central atom M", "Core levels after a step on hydroxylated monoclinic HfO₂(-111), with 2.3 terminal OH and 2.3 bridging OH per nm²: TiL₄ binds at O–H and loses L as HL, changing the ligand L", "Core levels after a step on hydroxylated monoclinic HfO₂(-111), with 2.3 terminal OH and 2.3 bridging OH per nm²: Ti(OiPr)₄ loses one OiPr after another, the first as it arrives from the gas, changing the number of ligands already lost"], "slab": "The slab was cut from the bulk crystal, with 3 trilayers, of which the lowest is held. Water was split on it, at places that were sought with the learned potential PET-MAD and ranked in r²SCAN+rVV10. Its back has the same ending, which is held too. Here its cell has 81 O, 36 Hf, 32 H, Ti and 9 C in all, on 1.31 nm², which makes 0.76 of the added species per nm². A terminal OH can lean over to bridge two Hf at almost no change of energy, so an adsorbate can move it. On the like face of ZrO₂ every OH is bridging.", "definition": "A binding energy is the energy that takes one electron out of that atom's core shell, with the other electrons relaxed and the nuclei held, as in the main line of an X-ray photoelectron spectrum (XPS). It counts from the clean face's vacuum level, with the substrate's own lines held where they are on the clean face, as spectra are aligned in practice. A measured spectrum counts from the sample's Fermi level, and so lies several eV lower, so it's the distances between the lines here, the substrate's included, that compare with one. A shift is this line less the other, so that a positive one is a higher binding energy. Its initial-state part is the change in the depth of the shell's Kohn–Sham level without a hole, and its final-state part is the rest, which is negative where the hole is better screened. Satellites, multiplets and vibrations are left out.", "method": "Plane-wave PAW DFT in VASP 6.6.1, in r²SCAN, HSE06 and PBEsol, all on that one structure, with a cutoff of 450 eV, real-space projectors, Gaussian smearing of 0.05 eV, the Γ point, and the Coulomb kernel cut off across the vacuum. The PAW files are O, Hf_sv_GW, H, Ti_sv and C. Each energy is the difference of two self-consistent total energies, with and without the hole (ΔSCF). The hole is spherical and has no spin, and the rest of the core is frozen. The runs have no spin. The electron leaves the slab. Our own classical correction turns the thin slab, with a hole in every cell, into a thick solid with one hole. It treats the hole as a charge in a layered dielectric (after Komsa and Pasquarello, Phys. Rev. Lett. 110, 095505, 2013), whose permittivity is the slab's own answer to a field in r²SCAN. With a hole the bands' fillings are held, with few or no empty bands, so VASP's warnings of too few bands and of their order are expected. The energy is minimised until a step gains under 3 meV, or for at most 16 steps (twice, if those still gain over 30), in PBEsol from the ground state's orbitals, and then in each other functional from the last one's. That aims at the state which grows out of the ground state, though where the hole pulls an empty level down, electrons can drift into it. Charges are Bader's, from critic2, and count the hole's own. They're only a rough guide to a shift, since a hole makes its atom's basin swell, and the border between two atoms of one element moves easily. So a species' gain of Bader electrons overstates what the hole draws from the slab, most of all where its atom is bonded to the surface. A bond here is a distance within about 0.4 Å of the sum of two covalent radii.", "scale": "The calculation gives only differences, so each functional is made to match one measured line of each element, which no shift depends on: Ti 2p3/2 at 453.8 eV from the Fermi level in titanium (as given by the X-Ray Data Booklet), with HSE06 made to match r²SCAN on TiCl4 gas instead; O 1s at 539.9 eV in H2O gas (as given by Ozaki et al., 2016); C 1s at 290.84 eV in CH4 gas (as given by Wang and Chong, 2025); Hf 4f7/2 at 14.2 eV from the Fermi level in hafnium (as given by the X-Ray Data Booklet), with HSE06 made to match r²SCAN on HfCl4 gas instead. ", "known_errors": "Our lab check was on OH, water and small molecules on oxides, half of them on TiO₂. r²SCAN missed 14 measured shifts between two lines of one element in one sample by 0.30 eV on average, or 11% of their mean size (HSE06 by 0.31 eV and PBEsol by 0.29 eV), and by 1.1 at most, and had the right sign in 14 of the 14 of 0.2 eV or more. It missed 4 distances between lines of unlike elements by 0.34 eV on average, or 0.16% (HSE06 by 0.26 eV and PBEsol by 0.53 eV), and by 0.5 at most. That met our own marks. It had no case like this one, with such a species on this sort of substrate, so these values' errors may be larger. A transition metal's own line in a compound is less sure: r²SCAN missed 6 measured shifts of Ti, Cr, Fe and Co between gases by 0.45 eV on average, or 18% (HSE06 by 0.30 eV). The scale of Ti and Hf is set in a metallic crystal, and carries over to other materials less well. On such scales r²SCAN's binding energies of gases were off from measurements by -0.1 to +0.1 eV for Sn, -1.2 to -0.3 eV for Ti, -1.1 to -0.3 eV for Cr, +0.3 to +0.4 eV for Fe and +0.2 to +0.9 eV for Co (at most 0.3%), and no other element was tested. A distance between such a line and another element's has that error too, and shifts between like compounds should be surer. On the molecules by which we chose the PAW files, r²SCAN's shifts differed on average from those of all-electron PySCF, whose whole core relaxes, by 0.09 eV for Ti (3%; 3 molecules; 0.10 eV in the final-state part alone), 0.03 eV for O (2%; 8 molecules; 0.05 eV in the final-state part alone), 0.05 eV for C (1%; 10 molecules; 0.03 eV in the final-state part alone) and 0.04 eV for Hf (2%; 3 molecules; 0.25 eV in the final-state part alone). In tests on a few insulators and semiconductors, a line moved by 0.03 eV on average and 0.16 at most with the holes twice as far apart, at the same coverage (21 holes, in PBEsol); by 0.03 eV on average and 0.10 at most with a thicker slab (9 holes, in PBEsol); by 0.01 eV on average and 0.08 at most with a finer k-mesh (15 holes, in PBEsol); by 0.03 eV on average and 0.13 at most with a cutoff of 600 eV and exact projectors (9 holes, in r²SCAN). Between our thin slabs of one compound, the distance of the substrate's own lines from each other varies by up to about 0.4 eV (0.7 in SrTiO₃). No shift of a surface species from a free molecule was checked against measurements, and such a one also has the error of the face's vacuum level. The lines are for this coverage, and include the field of the species in the other cells. In three PBEsol tests outside metals, a quarter of the coverage moved a line by 0.14 to 0.37 eV, or 14 to 27% of the species' change to the vacuum level. A line also depends on its structure: bonds 0.02 Å shorter moved one molecule's Hf 4f by 0.22 eV.", "substrate": {"about": "Its own lines are of a hole on one atom near the clean slab's middle, which is only 5 Å under its outermost atoms, moved by their initial-state shifts to the mean of that element's atoms there.", "binding_energy_eV": {"Hf 4f7/2": {"r²SCAN": 21.33, "HSE06": 21.31, "PBEsol": 20.97}, "O 1s": {"r²SCAN": 535.2, "HSE06": 535.2, "PBEsol": 535.35}}, "standard_deviation_of_those_atoms'_levels_in_r²SCAN_eV": {"Hf": 0.05, "O": 0.21}, "electronic_permittivity_in_the_slab's_middle_in_r²SCAN": 4.5, "change_of_the_vacuum_level_from_the_clean_face's_in_r²SCAN_eV": -0.77}, "lines": [{"line": "Ti 2p3/2", "atom": "Ti1", "which_is": "Ti in C9H21O3Ti, bonded to 3 O, and to 2 O of the surface", "atoms_like_it_with_itself": 1, "bond_lengths_ang": {"O": [1.8, 1.94, 1.96], "surface O": [1.77, 2.07]}, "height_over_the_clean_face's_outermost_heavy_atom_ang": 0.7, "binding_energy_eV": {"r²SCAN": 462.45, "HSE06": 462.64, "PBEsol": 462.09}, "shifts": [{"from": "free Ti(OiPr)4's Ti bonded to 4 O", "eV": {"r²SCAN": 0.16, "HSE06": 0.17, "PBEsol": 0.11}, "initial-state_part_in_r²SCAN_eV": 1.26, "final-state_part_in_r²SCAN_eV": -1.1}], "in_r²SCAN": {"bader_charge_without_and_with_the_hole_e": [2.24, 2.03], "species'_gain_of_bader_electrons_with_the_hole": 0.52, "correction_for_the_hole's_images_already_included_eV": 2.77}}, {"line": "O 1s", "atom": "O2", "which_is": "O in C9H21O3Ti, bonded to C and Ti, and to Hf of the surface", "atoms_like_it_with_itself": 2, "bond_lengths_ang": {"C": [1.45], "Ti": [1.94], "surface Hf": [2.23]}, "height_over_the_clean_face's_outermost_heavy_atom_ang": 0.4, "binding_energy_eV": {"r²SCAN": 536.46, "HSE06": 536.48, "PBEsol": 536.53}, "shifts": [{"from": "the substrate's own line", "eV": {"r²SCAN": 1.25, "HSE06": 1.29, "PBEsol": 1.18}, "initial-state_part_in_r²SCAN_eV": 0.83, "final-state_part_in_r²SCAN_eV": 0.42}, {"from": "free Ti(OiPr)4's O bonded to C and Ti", "eV": {"r²SCAN": 0.13, "HSE06": 0.15, "PBEsol": 0.1}, "initial-state_part_in_r²SCAN_eV": 1.15, "final-state_part_in_r²SCAN_eV": -1.02}], "in_r²SCAN": {"bader_charge_without_and_with_the_hole_e": [-1.21, -0.73], "species'_gain_of_bader_electrons_with_the_hole": 0.23, "range_of_the_like_atoms'_initial-state_shifts_from_this_one_eV": [0.0, 0.12], "correction_for_the_hole's_images_already_included_eV": 2.73}}, {"line": "C 1s", "atom": "C3", "which_is": "C in C9H21O3Ti, bonded to H, O and 2 C", "atoms_like_it_with_itself": 3, "bond_lengths_ang": {"H": [1.1], "O": [1.45], "C": [1.51, 1.52]}, "height_over_the_clean_face's_outermost_heavy_atom_ang": 1.4, "binding_energy_eV": {"r²SCAN": 291.48, "HSE06": 291.56, "PBEsol": 291.46}, "shifts": [{"from": "free Ti(OiPr)4's C bonded to H, O and 2 C", "eV": {"r²SCAN": -0.27, "HSE06": -0.27, "PBEsol": -0.32}, "initial-state_part_in_r²SCAN_eV": 0.76, "final-state_part_in_r²SCAN_eV": -1.03}], "in_r²SCAN": {"bader_charge_without_and_with_the_hole_e": [0.49, -0.59], "species'_gain_of_bader_electrons_with_the_hole": 0.16, "range_of_the_like_atoms'_initial-state_shifts_from_this_one_eV": [-0.2, 0.12], "correction_for_the_hole's_images_already_included_eV": 2.82}}, {"line": "O 1s", "atom": "O4", "which_is": "O in C9H21O3Ti, bonded to C and Ti", "atoms_like_it_with_itself": 1, "bond_lengths_ang": {"C": [1.41], "Ti": [1.8]}, "height_over_the_clean_face's_outermost_heavy_atom_ang": 2.4, "binding_energy_eV": {"r²SCAN": 536.29, "HSE06": 536.26, "PBEsol": 536.42}, "shifts": [{"from": "the substrate's own line", "eV": {"r²SCAN": 1.09, "HSE06": 1.06, "PBEsol": 1.07}, "initial-state_part_in_r²SCAN_eV": 0.66, "final-state_part_in_r²SCAN_eV": 0.43}, {"from": "free Ti(OiPr)4's O bonded to C and Ti", "eV": {"r²SCAN": -0.03, "HSE06": -0.07, "PBEsol": -0.01}, "initial-state_part_in_r²SCAN_eV": 0.99, "final-state_part_in_r²SCAN_eV": -1.02}], "in_r²SCAN": {"bader_charge_without_and_with_the_hole_e": [-1.16, -0.7], "species'_gain_of_bader_electrons_with_the_hole": 0.27, "correction_for_the_hole's_images_already_included_eV": 2.9}}, {"line": "C 1s", "atom": "C5", "which_is": "C in C9H21O3Ti, bonded to 3 H and C", "atoms_like_it_with_itself": 6, "bond_lengths_ang": {"H": [1.09, 1.09, 1.09], "C": [1.51]}, "height_over_the_clean_face's_outermost_heavy_atom_ang": 2.0, "binding_energy_eV": {"r²SCAN": 289.81, "HSE06": 289.83, "PBEsol": 289.78}, "shifts": [{"from": "free Ti(OiPr)4's C bonded to 3 H and C", "eV": {"r²SCAN": -0.34, "HSE06": -0.35, "PBEsol": -0.38}, "initial-state_part_in_r²SCAN_eV": 0.57, "final-state_part_in_r²SCAN_eV": -0.91}], "in_r²SCAN": {"bader_charge_without_and_with_the_hole_e": [0.0, -1.11], "species'_gain_of_bader_electrons_with_the_hole": 0.13, "range_of_the_like_atoms'_initial-state_shifts_from_this_one_eV": [-0.13, 0.28], "correction_for_the_hole's_images_already_included_eV": 2.87}}, {"line": "Hf 4f7/2", "atom": "Hf6", "which_is": "surface Hf bonded to 6 O, and to O of the species", "atoms_like_it_with_itself": 2, "bond_lengths_ang": {"O": [2.03, 2.09, 2.16, 2.18, 2.21, 2.22], "species O": [2.17]}, "height_over_the_clean_face's_outermost_heavy_atom_ang": -1.6, "binding_energy_eV": {"r²SCAN": 21.44, "HSE06": 21.44, "PBEsol": 21.07}, "shifts": [{"from": "the substrate's own line", "eV": {"r²SCAN": 0.11, "HSE06": 0.13, "PBEsol": 0.09}, "initial-state_part_in_r²SCAN_eV": 0.03, "final-state_part_in_r²SCAN_eV": 0.08}], "in_r²SCAN": {"bader_charge_without_and_with_the_hole_e": [2.67, 2.83], "correction_for_the_hole's_images_already_included_eV": 2.51}}, {"line": "O 1s", "atom": "O7", "which_is": "surface O bonded to 3 Hf, and to Ti of the species", "atoms_like_it_with_itself": 1, "bond_lengths_ang": {"Hf": [2.19, 2.21, 2.22], "species Ti": [2.07]}, "height_over_the_clean_face's_outermost_heavy_atom_ang": -1.3, "binding_energy_eV": {"r²SCAN": 535.08, "HSE06": 535.14, "PBEsol": 535.21}, "shifts": [{"from": "the substrate's own line", "eV": {"r²SCAN": -0.12, "HSE06": -0.06, "PBEsol": -0.13}, "initial-state_part_in_r²SCAN_eV": -0.12, "final-state_part_in_r²SCAN_eV": 0.0}], "in_r²SCAN": {"bader_charge_without_and_with_the_hole_e": [-1.33, -0.82], "correction_for_the_hole's_images_already_included_eV": 2.57}}, {"line": "O 1s", "atom": "O8", "which_is": "surface O bonded to Hf, and to Ti of the species", "atoms_like_it_with_itself": 1, "bond_lengths_ang": {"Hf": [2.07], "species Ti": [1.77]}, "hydrogen_bonds": ["accepted from O, 2.03 Å from the H"], "height_over_the_clean_face's_outermost_heavy_atom_ang": 0.0, "binding_energy_eV": {"r²SCAN": 535.06, "HSE06": 535.09, "PBEsol": 535.17}, "shifts": [{"from": "the substrate's own line", "eV": {"r²SCAN": -0.14, "HSE06": -0.11, "PBEsol": -0.18}, "initial-state_part_in_r²SCAN_eV": 0.02, "final-state_part_in_r²SCAN_eV": -0.16}], "in_r²SCAN": {"bader_charge_without_and_with_the_hole_e": [-1.15, -0.72], "correction_for_the_hole's_images_already_included_eV": 2.68}}], "agreement_of_the_functionals": {"shifts_whose_sign_they_agree_on": 6, "shifts_whose_sign_they_disagree_on": 0, "other_shifts_within_0.1_eV_of_zero_in_one_or_more": 4, "their_mean_span": "0.06 eV, or 16% of the shifts' mean size"}, "clean_face's_top_atoms'_binding_energies_in_r²SCAN_eV": ["O bonded to H and Hf, 0.0 Å deep: 535.96", "Hf bonded to 7 O, 1.9 Å deep: 21.28", "Hf bonded to 7 O, 2.2 Å deep: 21.59", "O bonded to H and 2 Hf, 0.6 Å deep: 536.22", "O bonded to 3 Hf, 1.3 Å deep: 534.75", "O bonded to 3 Hf, 1.2 Å deep: 535.15", "Hf bonded to 6 O, 1.9 Å deep: 21.52", "O bonded to 4 Hf, 2.8 Å deep: 535.51", "O bonded to 3 Hf, 2.0 Å deep: 534.75", "O bonded to 3 Hf, 1.7 Å deep: 535.11", "O bonded to 3 Hf, 3.2 Å deep: 535.19"], "structure": {"about": "In Å, with z along the outward normal. The atoms with lines are numbered, and the rest of the species and the slab's nearest atoms follow.", "cell_ang": [[11.87, 0.0, 0.0], [-4.945, 11.033, 0.0], [0.0, 0.0, 27.0]], "atoms": ["Ti1 0.00 0.00 0.00", "O2 0.84 -1.73 -0.26", "C3 1.20 2.79 0.78", "O4 -0.28 0.02 1.78", "C5 -0.04 3.48 1.31", "Hf6 1.45 2.05 -2.24", "O7 0.51 0.07 -2.01", "O8 -1.65 0.00 -0.63", "C 2.13 -2.31 1.70", "C 1.11 -2.79 0.69", "C -0.18 -3.30 1.31", "H 3.03 -1.97 1.18", "H 1.73 -1.50 2.30", "H 2.42 -3.14 2.36", "H 1.57 -3.59 0.10", "H -0.88 -3.61 0.54", "H 0.03 -4.14 1.97", "H -0.65 -2.51 1.90", "C -0.45 -0.60 4.10", "C -1.05 0.19 2.95", "C -2.50 -0.16 2.67", "H -1.00 -0.40 5.02", "H -0.50 -1.67 3.90", "H 0.59 -0.33 4.26", "H -0.99 1.26 3.22", "H -2.59 -1.22 2.41", "H -2.88 0.43 1.84", "H -3.12 0.03 3.56", "C 2.08 2.18 1.85", "O 0.80 1.78 -0.19", "H 2.48 2.97 2.49", "H 2.92 1.64 1.40", "H 1.51 1.48 2.47", "H 1.81 3.51 0.22", "H 0.25 4.26 2.02", "H -0.61 3.93 0.50", "H -0.68 2.76 1.83", "O 2.71 3.60 -2.61", "H -2.60 -1.77 -0.87", "Hf -1.58 0.46 -2.66", "O 2.42 1.03 -3.78", "O -0.33 2.05 -3.45", "O 3.25 1.22 -1.33", "Hf 0.95 -2.03 -2.46", "O 0.37 3.95 -1.87", "O 3.83 -3.90 -0.67", "O -0.32 -3.64 -1.86", "H 3.75 1.95 -0.89", "H 3.01 -5.41 -0.92", "O -1.12 -1.54 -3.26", "O 2.06 -3.81 -2.58", "O -3.55 -0.10 -2.62", "O 2.48 -6.16 -1.30", "O 4.45 3.56 -0.64", "O 2.97 -1.42 -2.41", "H 4.67 -3.96 -0.20", "O -3.13 -2.48 -1.29", "O -2.65 2.28 -2.43", "Hf 0.79 -5.43 -2.37", "Hf 4.16 0.18 -2.90", "H 5.26 3.53 -0.14"]}, "run_times": ["the ground state of a slab in VASP, in PBEsol and then r²SCAN and then HSE06, with its answer to a field (159 atoms): 3,912 s on 16 vCPUs (AMD EPYC).", "a core hole of a slab in VASP, in PBEsol and then r²SCAN and then HSE06, 8 runs (159 atoms): 2,334 to 3,850 s each on 16 vCPUs (AMD EPYC)."]}